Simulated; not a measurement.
{"film": "amorphous In–Ga–Zn oxide (In:Ga:Zn = 1:1:4)", "defect": "one added H", "method": "Plane-wave PAW DFT in VASP 6.6.1, with the potentials In_d, Ga_d_GW, Zn, O and H, at 450 eV, in a periodic amorphous cell of about 72 metal atoms, made self-consistent at the one k-point (¼, ¼, ¼). Each run begins with a rough one in PBEsol, which in a charged cell gives a BRMIX warning, as it starts from neutral atoms. Every run is a single point at a structure that r²SCAN relaxed in our DFT code, in a cell that a learned potential had quenched. A defect's structure is a minimum from a search about one site. It needn't be the lowest there, nor its charge the stable one. The cell has one defect for about 100 O, and a uniform background cancels any charge. Its O are matched to the perfect film's by the least movement, which also names any vacant site, and a distance from the defect is from the nearest of that site and its H. r²SCAN and LAK are meta-GGAs, and HSE06 is a screened hybrid. A quadrupole coupling, as NMR sees it, is C_Q = eQV_zz/h, where V_zz is the largest principal value in size of the electric field gradient at the nucleus, with the atoms at rest and no spin. η is that tensor's asymmetry, from 0 to 1, and near 1 the sign of C_Q means little. Q is 2.85783 for ²H, −25.58 for ¹⁷O, 772 for ¹¹⁵In, 107 for ⁷¹Ga and 122 for ⁶⁷Zn, in mb (Pyykkö, Mol. Phys. 116, 1328, 2018), the last good to 8%. The cores are frozen, so their polarisation is left out. The atoms described are any H, any hydroxyl's O, the nearest metal to any H on metal and, where electrons are trapped, the nearby metal or pair of metals whose spheres gain most s electrons in r²SCAN. Beside an H, those must also match the metals that hold the electrons in our DFT code. If that leaves no O or no metal, the most changed one is added, which is that within 4 Å whose 1s level the defect moves most, up or down. In, Ga and Zn count as bonded to O within 2.65, 2.35 and 2.5 Å, and to H within 2.45, 2.2 and 2.25, and H to O within 1.3.", "film's_making": "The film is modelled by 6 cubic, periodic and stoichiometric cells of 156 atoms, with no surface and no hydrogen of their own. A learned potential cooled each from a melt, at 10 K/ps from 1,900 to 700 K, at no pressure. 2 more of this film's cells were dropped for beginning to crystallise. r²SCAN relaxed the cells to zero pressure, though a cube keeps a shear stress of about 1 GPa, and aged them: it put a vacancy (neutral, and +2) or a proton at each O, or a hydride beside each metal atom, relaxed, undid that and relaxed again, and kept any form that was over 0.04 eV lower with no O–O or metal–metal bond. A wider search can still find lower ones. A sputtered or ALD film isn't made so, and its structure may differ.", "known_errors": "Against PySCF's r²SCAN with all electrons in 11 small molecules, the gradients at In, Ga and Zn were on average 10 to 12% too small with the usual potentials, and 2 to 4% with semicore ones, which free the next s and p shells. With either they were about 4% too small at O, and 3% too large at H. In four cells of amorphous InGaZnO₄, semicore potentials raised In's by 10%, Ga's by 9% and Zn's by 4%. No value here is corrected for that. In five defects' cells with the usual potentials, a cutoff of 600 eV or four k-points moved an element's in r²SCAN by under 1% on average. No larger cell was tried, and no second code has repeated a film.", "lab_check": "Against seven measured couplings of Zn, Ga and O in crystalline oxides and hydroxides, r²SCAN's median miss was 20%, which misses our bar of 15%, LAK's 20% and HSE06's 18%. r²SCAN's were 20 to 26% too small at three Ga, 43% at the one Zn, and up to 17% too large at three O. With semicore potentials, which we tried afterwards, its median miss was 18%. We found none at In or H, or in a film.", "series": "Quadrupole couplings: added H atoms in amorphous In–Ga–Zn oxide (In:Ga:Zn = 1:1:4)", "cell": {"name": "cell 3, site 113", "atoms_with_no_defect": "In12 Ga12 Zn48 O84", "side_Å": 12.46, "film's_density_g/cm³": 5.7}, "charge": "−1", "hydrogen_is": "a hydroxyl", "atoms_within_4_Å_of_the_defect_or_described_below,_by_their_numbers_in_this_cell,_xyz_in_Å": "H 156: 0.00 0.00 0.00; O 108: 0.17 0.89 0.38; O 133: -0.80 -1.50 -0.63; Ga 13: -0.55 1.00 2.15; Zn 61: -1.09 2.12 -0.71; Zn 57: -1.42 -1.77 1.23; O 129: -1.22 0.98 -2.29; O 125: -2.05 -0.01 1.93; Ga 17: -1.60 -0.83 -2.20; O 82: 2.76 -0.67 0.77; Ga 18: 0.58 -2.66 -1.19; Zn 41: 2.34 1.03 1.53; O 117: 1.78 -1.58 -2.06; Zn 54: 1.75 -2.06 1.70; O 87: 0.08 -1.84 2.63; Zn 25: 3.05 -0.31 -1.20; O 113: 0.98 0.83 3.08; O 118: -3.00 1.95 -0.14; O 112: 1.26 -3.47 0.33; O 72: 2.19 2.97 1.15; O 78: -1.25 2.60 2.72; In 7: 0.44 4.04 0.38", "about_this_form": ["In r²SCAN this form's highest filled level lies over the conduction edge or within 0.3 eV of it, so in a larger cell the band may take its electrons.", "Its H is bonded as at charge +1, and metals nearby trap the two further electrons. Except in Ga-rich films with no In, such forms nearly always lie over their site's form at +1 in HSE06, even with the Fermi level at the conduction edge."], "nuclei": [{"nucleus": "²H of atom 156", "is": "a hydroxyl's H", "neighbours_(and_how_many_O_each_metal_has)": "nearest O at 0.983 and 1.82 Å; its O has Ga at 1.91 Å (4 O), Zn at 2.06 Å (3 O), Zn at 2.46 Å (5 O)", "C_Q_MHz": {"r²SCAN": 0.238, "LAK": 0.237, "HSE06": 0.239}, "η": {"r²SCAN": 0.04, "LAK": 0.05, "HSE06": 0.04}}, {"nucleus": "¹⁷O of atom 108", "is": "a hydroxyl's O", "neighbours_(and_how_many_O_each_metal_has)": "Ga at 1.91 Å (4 O), Zn at 2.06 Å (3 O), Zn at 2.46 Å (5 O); H at 0.983 Å", "from_the_defect_Å": 0.98, "in_the_perfect_film": "Ga at 1.92 Å (4 O), Zn at 1.93 Å (4 O), In at 2.14 Å (5 O), In at 2.29 Å (5 O)", "moved_from_there_Å": 1.96, "in_the_perfect_film_in_r²SCAN": {"C_Q_MHz": -2.29, "η": 0.71}, "C_Q_MHz": {"r²SCAN": -5.37, "LAK": -5.63, "HSE06": -5.47}, "η": {"r²SCAN": 0.46, "LAK": 0.42, "HSE06": 0.46}}, {"nucleus": "¹¹⁵In of atom 7", "is": "a metal with a share of the trapped electrons", "neighbours": "O at 2.10, 2.20, 2.30 and 2.40 Å; nearest metal Zn at 2.68 Å", "from_the_defect_Å": 4.08, "in_the_perfect_film": "O at 2.05, 2.10, 2.12, 2.14 and 2.23 Å; nearest metal Zn at 2.95 Å", "moved_from_there_Å": 0.47, "s_electrons_gained_in_r²SCAN": 0.15, "in_the_perfect_film_in_r²SCAN": {"C_Q_MHz": 244, "η": 0.98}, "C_Q_MHz": {"r²SCAN": -232, "LAK": -247, "HSE06": -258}, "η": {"r²SCAN": 0.36, "LAK": 0.33, "HSE06": 0.35}}, {"nucleus": "⁶⁷Zn of atom 61", "is": "a metal with a share of the trapped electrons", "neighbours": "O at 1.95, 2.00 and 2.06 Å; nearest metal In at 2.68 Å", "from_the_defect_Å": 2.48, "in_the_perfect_film": "O at 1.89, 1.93, 2.01 and 2.15 Å; nearest metal In at 3.01 Å", "moved_from_there_Å": 0.38, "s_electrons_gained_in_r²SCAN": 0.06, "in_the_perfect_film_in_r²SCAN": {"C_Q_MHz": -25.5, "η": 0.73}, "C_Q_MHz": {"r²SCAN": 19.4, "LAK": 20.0, "HSE06": 20.0}, "η": {"r²SCAN": 0.45, "LAK": 0.52, "HSE06": 0.52}}], "other_atoms_within_4_Å": {"columns": "the atom (and its neighbours), its distance from the defect in Å, C_Q in MHz in the perfect film in r²SCAN, the same here in r²SCAN, LAK and HSE06, and η here in r²SCAN", "rows": ["O 133 (Ga2Zn) 1.82 5.49 4.59 4.29 4.77 0.46", "Ga 13 (4 O) 2.44 -23.1 24.6 24.8 25.3 0.91", "Zn 57 (4 O) 2.58 12.4 13.7 14.1 14.1 0.66", "O 129 (Ga2Zn) 2.77 5.49 5.14 4.72 5.38 0.37", "O 125 (GaZn3) 2.81 2.72 2.35 2.22 2.44 0.79", "Ga 17 (4 O) 2.84 -9.9 -11.6 -11.5 -12.0 0.08", "O 82 (Zn4) 2.94 -2.68 -2.55 -2.44 -2.63 0.86", "Ga 18 (4 O) 2.97 -9.1 -8.8 -8.9 -9.2 0.60", "Zn 41 (5 O, was 4 O) 2.98 -24.8 -24.5 -24.9 -25.7 0.20", "O 117 (InGaZn) 3.15 5.18 5.25 4.85 5.49 0.39", "Zn 54 (4 O) 3.19 -18.2 -16.9 -17.2 -17.6 0.11", "O 87 (Zn4) 3.21 2.57 2.54 -2.50 2.55 0.98", "Zn 25 (4 O) 3.29 13.0 13.9 14.2 14.1 0.74", "O 113 (GaZn3) 3.34 -4.48 -3.98 -3.82 -4.08 0.58", "O 118 (In2Zn2) 3.58 -3.50 -2.70 -2.59 -2.89 0.64", "O 112 (GaZn3) 3.70 -2.65 -2.88 -2.78 -2.99 0.78", "O 72 (InZn3) 3.87 -2.97 1.72 1.66 1.77 0.89", "O 78 (InGaZn, was InGa2Zn) 3.97 1.26 3.78 3.54 4.03 0.25"]}, "run_times": ["r²SCAN ground state, with core levels and field gradients, in VASP, 2 runs (156 to 157 atoms): 456 to 618 s each on 16 vCPUs (AMD EPYC).", "LAK ground state, with core levels and field gradients, in VASP (157 atoms): 805 s on 16 vCPUs (AMD EPYC).", "HSE06 ground state, with core levels and field gradients, in VASP (157 atoms): 3,042 s on 16 vCPUs (AMD EPYC)."]}